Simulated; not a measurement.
{"formula": "K3LuSi2O7", "space_group": "P6_3/mmc", "property": "band gap", "method": {"name": "HSE06, without phonons or spin–orbit coupling, but for the values that name the coupling", "program": "dft"}, "values": {"band_gap_eV": 5.21, "gap_type": "direct", "valence_top_at": "Γ", "conduction_bottom_at": "Γ", "least_direct_gap_eV": 5.21, "band_gap_with_spin_orbit_eV": 5.21}, "structure": {"cell": {"a": 5.723, "c": 13.979}, "sites": [["K", "2b", 0, 0, 0.25], ["K", "4f", "1/3", "2/3", 0.5892], ["Lu", "2a", 0, 0, 0], ["Si", "4f", "1/3", "2/3", 0.1318], ["O", "2c", "1/3", "2/3", 0.25], ["O", "12k", 0.1781, 0.3562, 0.0952]], "relaxed_in": "r²SCAN", "starting_structure": "a measured one from the Crystallography Open Database"}, "ground_state": {"method": "r²SCAN", "program": "dft", "energy_above_hull_meV_per_atom": 0, "band_gap_eV": 4.19, "magnetic_order": "none"}, "notes_on_the_results": {"notes": ["Spin–orbit coupling doesn't change the gap in r²SCAN on this structure, and so is taken not to change HSE06's."], "on_the_method": {"known_error": "In our tests on crystals other than halides to which it gave 4 to 6 eV, HSE06 missed 14 measured band gaps by 0.4 eV on average, nearly always too narrow, and 28 edges of absorption by as much, either way."}}, "run_times": {"this_property": ["HSE06 single point with band energies (26 atoms, 32 k-points, bands at 2 k-points): 42 s on 16 vCPUs (AMD EPYC).", "r²SCAN+SOC single point with band energies (26 atoms, 32 k-points, with a search for the band edges over many further k-points): 20 s on 16 vCPUs (AMD EPYC).", "Together these used 17 vCPU-minutes.", "Of these, the runs added for a study of the band edges with spin–orbit coupling (methods run: r²SCAN+SOC) used 5.3 vCPU-minutes.", "A calculation may also rest on runs that weren't added for it."]}}